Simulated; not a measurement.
{"formula": "C3H10CdNO7P", "space_group": "Cc", "property": "band gap", "method": {"name": "HSE06, without phonons or spin–orbit coupling, but for the values that name the coupling", "program": "dft"}, "notes": ["Coordinates of k are in the reciprocal axes of the conventional cell."], "structure": {"cell": {"a": 9.737, "b": 4.888, "c": 16.688, "beta": 93.57}, "sites": [["N", "4a", 0.0018, 0.2054, -0.0004], ["H", "4a", 0.021, 0.06, 0.0445], ["H", "4a", 0.0632, 0.0038, 0.896], ["H", "4a", 0.0663, 0.2878, 0.2208], ["H", "4a", 0.0991, 0.4736, 0.4414], ["H", "4a", 0.2108, 0.2722, 0.9862], ["H", "4a", 0.1966, 0.3401, 0.7551], ["H", "4a", 0.2354, 0.0965, 0.8135], ["H", "4a", 0.4131, 0.3706, 0.9355], ["H", "4a", 0.4136, 0.193, 0.515], ["H", "4a", 0.4518, 0.3655, 0.7679], ["Cd", "4a", 0.3397, 0.0799, 0.1785], ["C", "4a", 0.1198, 0.3973, 0.9942], ["C", "4a", 0.378, 0.265, 0.3656], ["C", "4a", 0.468, 0.4407, 0.423], ["P", "4a", 0.1415, 0.3989, 0.5859], ["O", "4a", 0.0008, 0.2671, 0.5964], ["O", "4a", 0.1793, 0.395, 0.1522], ["O", "4a", 0.1849, 0.1447, 0.7622], ["O", "4a", 0.2528, 0.1883, 0.5726], ["O", "4a", 0.3267, 0.052, 0.3922], ["O", "4a", 0.3599, 0.3579, 0.2951], ["O", "4a", 0.4883, 0.1843, 0.7542]], "relaxed_in": "r²SCAN+rVV10", "starting_structure": "a measured one from the Crystallography Open Database"}, "values": {"band_gap_eV": 6.5, "gap_type": "indirect", "valence_top_at": "zone-boundary point k = (1, 0, 0)", "conduction_bottom_at": "Γ", "least_direct_gap_eV": 6.63, "least_direct_gap_at": "Γ", "band_gap_with_spin_orbit_eV": 6.5}, "ground_state": {"method": "r²SCAN+rVV10", "program": "dft", "energy_above_hull_meV_per_atom": 112, "band_gap_eV": 5.23, "magnetic_order": "none"}, "notes_on_the_results": {"notes": ["Spin–orbit coupling doesn't change the gap in r²SCAN on this structure, and so is taken not to change HSE06's."], "on_the_method": {"known_error": "In our tests on 19 crystals other than halides to which it gave over 6 eV, HSE06 missed the measured gap, mostly an edge of absorption, by 0.65 eV on average, and was usually too narrow."}}, "run_times": {"this_property": ["HSE06 single point with band energies (46 atoms, 15 k-points, bands at 6 k-points): 55 s on 16 vCPUs (AMD EPYC).", "r²SCAN single point (46 atoms, 24 k-points): 20 s on 4 vCPUs (AMD EPYC).", "r²SCAN single point (46 atoms, 120 k-points): 25 s on 16 vCPUs (AMD EPYC).", "r²SCAN single point with band energies, 2 runs (46 atoms, 24 k-points): 16 s (bands at 32 k-points) and 24 s (bands at 58 k-points) on 16 vCPUs (AMD EPYC).", "r²SCAN+SOC single point with band energies (46 atoms, 24 k-points, with a search for the band edges over many further k-points): 92 s on 16 vCPUs (AMD EPYC).", "Together these used 58 vCPU-minutes.", "Of these, the runs added for a study of the band edges with spin–orbit coupling (methods run: r²SCAN, r²SCAN+SOC) used 43 vCPU-minutes.", "A calculation may also rest on runs that weren't added for it."]}}